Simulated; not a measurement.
{"formula": "SrCa2Ag2", "space_group": "I4/mmm", "property": "orbital make-up of the electronic states", "method": {"name": "r²SCAN, with Löwdin's projections of the states", "program": "our DFT code", "known_error": "In our tests on 61 crystals, our DFT code and VASP agreed within 0.05 eV on a centre and 1 point on a share nine times in ten, but another choice of orbitals often changes a share by 10 to 60% of itself, and typically moves a centre by 0.1 eV, or by 0.3 for an early metal's d and 0.7 for a metal's p."}, "notes": ["Our DFT code projects the states on free atoms' orbitals, made orthogonal by Löwdin's method, and our own script averages over energy, so counts and shares are approximate.", "A shell's centre is the mean energy of the middle 80% of its filled states, over all its element's atoms, and its marks are the means around their 10% and 90% points. Its count includes its share of the bonds, so a formally empty shell has one too.", "Energies are from the Fermi level, and states are counted down to −12 eV. A shell may have gaps between its marks, so its centre is a mean and needn't be a level. Weight in a distant band can pull a mark far out, and the centre too.", "Densities of states are of both spins, and are converged to about 5%, except beside narrow peaks and in dips. Those at the Fermi level are averaged over about 0.1 eV, so beside a steep edge they take in its tail.", "The empty d shells of Sr and Ca are projected on for the shares, and not for the counts.", "The d shells of Sr and Ca are wide enough to take in part of the neighbours' states, so their weight at the Fermi level can be too high."], "caution": "Some of these results are doubtful; see the notes after them.", "structure": {"cell": {"a": 4.868, "c": 13.432}, "sites": [["Sr", "2a", 0, 0, 0], ["Ca", "4d", 0, 0.5, 0.25], ["Ag", "4e", 0, 0, 0.3973]], "relaxed_in": "r²SCAN", "starting_structure": "a calculated one from the Alexandria database"}, "values": {"filled_shells": {"Ag 4d": {"electrons_per_atom": 9.9, "centre_eV": -4.99, "lower_mark_eV": -5.5, "upper_mark_eV": -4.6}}, "states_at_the_fermi_level_per_eV_per_atom": 0.62, "mean_states_per_eV_per_atom_in_ranges_from_the_fermi_level": {"−1.5 to 0 eV": 0.47, "−0.3 to 0 eV": 0.51, "0 to 0.3 eV": 0.74, "0 to 1.5 eV": 0.95}, "shares_at_the_fermi_level_percent": {"Ca 3d": 36, "Sr 4d": 17, "Ag 4d": 2, "the rest": 45}, "states_at_the_fermi_level_per_eV_per_atom_of_its_element": {"Sr 4d": 0.53, "Ca 3d": 0.56, "Ag 4d": 0.03}}, "ground_state": {"method": "r²SCAN", "program": "our DFT code", "energy_above_hull_meV_per_atom": 83, "magnetic_order": "none"}, "notes_on_the_results": {"notes": ["Within 1.5 eV of the Fermi level the density of states, per eV and atom and averaged over about 0.1 eV, is highest (1.22) at +0.90 eV. Within 1.5 eV of the Fermi level it is lowest (0.30) at the lower end of that range.", "The rest of the states lies in shells that aren't named, such as most elements' outer s, or in no orbital, as between the atoms. At the Fermi level it is so large that the named shells are a poor description. Most metals' empty p shells aren't projected on, so their neighbours' counts and shares take in part of that weight."]}, "run_times": {"this_property": ["Our DFT code, r²SCAN single point with density of states, 2 runs (5 atoms, 8×8×8 k-mesh, 14×14×14 k-mesh for the density of states): 45 to 63 s each on 4 vCPUs (Intel Xeon).", "Of these, the runs added for the analysis of the shells (methods run: r²SCAN) used 4.2 vCPU-minutes.", "Of these, the runs added for the analysis of the Fermi level (methods run: r²SCAN) used 3.0 vCPU-minutes.", "A calculation may also rest on runs that weren't added for it."]}}